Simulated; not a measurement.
{"formula": "Ag2Cr2PS6", "space_group": "C2/m", "property": "band gap and magnetic moments under pressure", "method": {"name": "r²SCAN, from cells of slightly less and more volume with the shape and atoms relaxed, at 0 K", "program": "dft", "known_error": "In our tests of r²SCAN on nine mostly stiff crystals without moments, the gap's dE/d ln V was on average 1.0 eV from the measured one and its dE/dP 7 meV per GPa, though a soft crystal's error per GPa can be many times that, and those tests say nothing of a magnet's slopes."}, "notes": ["The remaining notes are on the crystal's structure and ground state.", "r²SCAN can choose the wrong magnetic order, or give one to a crystal that really has none."], "caution": "Some of these results are doubtful; see the notes after them.", "values": {"gap_slope_with_pressure_meV_per_GPa": null, "gap_slope_with_log_volume_eV": null, "least_direct_gap_slope_with_log_volume_eV": null, "log_moment_slope_with_log_volume": 0.13, "hydrostatic_bulk_modulus_GPa": 18.8}, "structure": {"cell": {"a": 6.021, "b": 10.37, "c": 6.864, "beta": 90.17}, "sites": [["Ag", "4g", 0, 0.1437, 0], ["Cr", "4h", 0, 0.337, 0.5], ["P", "2c", 0, 0, 0.5], ["S", "4i", 0.3233, 0, 0.6872], ["S", "8j", 0.1633, 0.1642, 0.3169]], "relaxed_in": "r²SCAN", "starting_structure": "a calculated one from the Alexandria database"}, "ground_state": {"method": "r²SCAN", "program": "dft", "energy_above_hull_meV_per_atom": 80, "band_gap_eV": 0.74, "magnetic_order": "antiferromagnetic"}, "notes_on_the_results": {"notes": ["With 2% less and more volume (steps of 0.02 in ln V), and the shape and atoms relaxed, in the same magnetic order, the pressure changes by +0.38 and −0.37 GPa, which is a bulk modulus of 18.8 GPa. Each 1% of volume changes a by 0.08%, b by 0.09% and c by 0.84%, and the angles too.", "The r²SCAN gap changes by −42 meV when squeezed and by +29 meV when stretched. Those make no single slope. The squeezed side alone gives a dE/d ln V of 2.11 eV and the stretched side 1.47, and neither counts as a result.", "The least direct gap changes by −28 meV when squeezed and by +14 meV when stretched. Those make no single slope. The squeezed side alone gives a dE/d ln V of 1.42 eV and the stretched side 0.71, and neither counts as a result.", "The integral of the spin density's size, which is 0.62 μB per atom, changes by −0.17% when squeezed and by +0.36% when stretched, so d ln m/d ln V is 0.13.", "Its elastic constants didn't settle whether the structure is mechanically stable, and these results are for it with its symmetry kept.", "The remaining notes are on the crystal's structure and ground state.", "Without a U, the gap in r²SCAN of a compound with moments on an open d shell can be several times too narrow."]}, "run_times": {"this_property": ["r²SCAN relaxation in a fixed cell, 9 runs (22 atoms, 96 k-points, spin-polarised): from 42 s to 1.7 min (both of those: 4 steps) on 16 vCPUs (AMD EPYC), summing to 8.5 min.", "r²SCAN single point with band energies, 3 runs (22 atoms, 96 k-points, spin-polarised): from 20 s to 1.8 min (both of those: bands at 35 k-points) on 16 vCPUs, summing to 2.5 min.", "Together these used 2.9 vCPU-hours."]}}